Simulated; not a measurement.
{"property": "capture of carriers at a defect's level", "host": "monoclinic HfO₂", "formula": "HfO2", "space_group": "P2_1/c", "defect": "Nb on a site of Hf next to Y on a site of Hf", "symbol": "Nb_Hf–Y_Hf", "level": "(-1/-2)", "series": ["Capture at the levels of Nb_Hf–Y_Hf in monoclinic HfO₂", "Capture at the (-1/-2) level of Nb_Hf in monoclinic HfO₂, alone and with a neighbouring defect", "Capture at the (-1/-2) level of Y_Hf in monoclinic HfO₂, alone and with a neighbouring defect"], "method": "Every value is calculated by DFT, and not measured, in our plane-wave PAW DFT code. Each is under its method's name: the screened hybrid HSE06; DD-r²SCAN, which is r²SCAN with a share of 1/ε∞ = 0.22 of unscreened exact exchange; the middle-range hybrid HISS; or plain r²SCAN, whose gap is too narrow. The cell has 144 sites, on r²SCAN's lattice, with one mean-value k-point and smooth cutoffs centred on 510 eV (HSE06 and HISS) and 540 eV (DD-r²SCAN and r²SCAN). Each charge's start came from a search of many sites, shapes and spins in r²SCAN and HSE06, on an earlier build. HSE06 relaxed those starts. To find two states that a downhill path joins, one charge's structure is then given the other charge and relaxed. Each method relaxed both states at those spins, and followed each along the line through the minima, with closed shells kept unpolarised. Lower electronic states were searched for at both minima's structures, and not at the other points. The points take a looser SCF tolerance than the default, which moved a test's energy by under 0.2 meV. Where the carrier leaves its orbital on the defect, the difference of the two curves is extended as a straight line. Levels have Kumagai and Oba's correction (Phys. Rev. B 89, 195205), and count from that method's own band edges. The ions beyond the cell are added, as a second vibration that a point charge displaces, to the relaxation energies, Huang–Rhys factors, light, barriers and cross-sections. Cross-sections follow Alkauskas, Yan and Van de Walle (Phys. Rev. B 90, 075202), on each method's anharmonic curves. All take HSE06's electron–phonon coupling with the bands within 26 meV of the edge, uncorrected for the cell's charge, and a point charge's Sommerfeld factor at HSE06's harmonic mean mass. That analysis is by our own code. There is no spin–orbit coupling, dispersion term, vibrational entropy or narrowing of the gap by vibrations.", "lab_check": {"result": "This kind missed most of the marks that were set before it was compared with measurements. Only its levels passed. The figures are HSE06's, mostly for Si, Ge and GaN, and no gate oxide or silicon nitride was checked.", "levels": "Passed in HSE06 and DD-r²SCAN, and missed in the other two. 55 of 57 were found, and missed by 0.13 eV on average (10% of the gap), and by up to 0.67. DD-r²SCAN's missed by 0.13, HISS's by 0.18 and r²SCAN's by 0.28. Differences within a host missed by 0.14 eV, which is 90% of their mean size, though those over 0.2 eV had the right sign in 93% of pairs. The only three in oxides (Ga₂O₃ and ZnO) were all about 0.4 eV too shallow (34 to 71% of their depth). HSE06's gaps of GaN and AlN are 8% too narrow, and the other hybrids' 5 to 16% too wide. Oxides' gaps may be further off.", "relaxation_energies": "Missed. 20 were too large by 0.17 eV on average (53% of the measured mean), as an offset and not a factor, and the other hybrids' were larger still. In GaN about 0.07 eV of that comes from how the measured ones are defined. Changes within a host were good to 28%, and those over 0.1 eV had the right sign in 96% of pairs. Ten phonon energies were 37% too low, largely as they leave out the ions beyond the cell.", "light": "Missed. All 16 energies were too low, by 0.45 eV on average (17%; DD-r²SCAN's missed by 12% and HISS's by 11%) and by up to 1.3 in ZnO, though changes over 0.2 eV within a host all had the right sign. Ten widths in GaN were within 11% on average, but their order was unreliable.", "cross_sections": "Missed badly. 30 of 44 got a value. The 16 that release under three times their relaxation energy were off by a median factor of 10, and by up to 10⁵. The other 14 were off by a median factor of about 6,000, and by up to 10¹⁰ or more, nearly all too low, as were all 7 at attractive centres.", "barriers": "Missed. The cross-sections' own had a value for only 11, which missed by 0.02 eV on average, or as much as their size. Of the 16 classical barriers on the curves, 8 were under 0.1 eV, and the rest were 0.12 to 2.3 eV. So a high barrier or a small cross-section here doesn't show that the real capture is slow."}, "known_error": "A random sample, of 69 levels of 25 defects, was repeated in HSE06 in a cell about twice as large, at one k-point. In gaps over 2 eV the levels moved by 0.3% of the gap on average, the relaxation energies by 1.5% of their mean and the barriers by 5% of theirs. In narrower gaps those were 1.3%, 7% and 27%, the last mostly in a few cases. Cross-sections typically moved under twofold, but at worst by over 10⁵ (in Ge). By the later, fuller set of those repeats, about one in nine distances between the minima, and one in seven Huang–Rhys factors, moved by 10% or more. Searching 26 crossings in all coordinates changed their barriers by about 20% of their mean, and lowered 5 by over 0.1 eV. In a small cell, VASP's HSE06 repeated 172 sums of the two relaxation energies to 0.3% of their mean in the wider gaps, and to 0.5% in the narrower. In one more it ended in another electronic state, and was 55% higher. A barrier that rests on an extended curve is rough. Searching 61 defects again, with three times the random moves, found a lower state at 7 of their 183 stable charges (4%).", "definitions": "Q is the mass-weighted distance along the straight line from the higher charge's minimum (x = 0) to the lower's (x = 1). A charge's relaxation energy is its energy at the other's structure above its own minimum. Its phonon energy is from the cell's curvature along Q about that minimum, and its Huang–Rhys factor counts the phonons in its relaxation. A barrier on the curves is the least classical energy at which the two states meet, with the carrier at its band's edge. Tunnelling or a crossing off the line can make a real activation energy far lower, and a repulsive centre's field adds to it. Marcus's is (released − λ)²/4λ, for the mean relaxation energy λ, where the two are within twofold. A capture is inverted if it releases more than the final charge's relaxation energy. Light's energies are vertical ones, between the level and that band's edge. They're given where they lie in the gap and both charges keep the carrier on the defect, and don't show that it glows. A width is at half height, for a Gaussian. It takes one vibration along the line for all those in the cell, and so is narrower than they would give wherever soft and stiff ones both take part. A cross-section is for direct capture by many phonons alone, into one final structure, and is the coefficient over √(3kT/m), with the density-of-states mass. It leaves out capture through excited or hydrogen-like states, other vibrations, Auger capture and light, so a real one can be far larger. The carrier is taken to be in its band, though many oxides trap holes by themselves. A host's atom between the sites, with an empty site beside it, has sometimes just swung aside by about 1 Å, with its bonds whole. A small v is a vacancy.", "notes_with_values_in_HSE06_unless_they_name_another_method": ["In this host HSE06 traps a hole with no defect, about 0.11 eV from its band's edge. So a defect binds one only by as much as its level is deeper than that.", "Some of these results are doubtful; see the notes after them."], "band_gap_eV": {"HSE06": 5.72, "DD-r²SCAN": 6.58, "HISS": 6.58, "r²SCAN": 4.59}, "level_above_valence_band_eV": {"HSE06": 4.78, "DD-r²SCAN": 5.13, "HISS": 5.31, "r²SCAN": 4.0}, "distance_between_the_minima_u½Å": {"HSE06": 1.41, "DD-r²SCAN": 1.4, "HISS": 1.38, "r²SCAN": 1.38}, "longest_move_of_an_atom_Å": {"HSE06": 0.09, "DD-r²SCAN": 0.1, "HISS": 0.1, "r²SCAN": 0.08}, "part_of_each_relaxation_energy_from_ions_beyond_the_cell_eV": 0.28, "states": [{"charge": -1, "net_spin_μB": 1, "structure_in_HSE06": "One Nb lies on a 7-fold site of Hf, with 7 O at 2.00 to 2.26 Å. One Y lies on a 7-fold site of Hf, with 7 O at 2.16 to 2.35 Å. Those two atoms are 3.30 Å apart.", "relaxation_energy_eV": {"HSE06": 0.9, "DD-r²SCAN": 0.95, "HISS": 1.0, "r²SCAN": 0.81}, "phonon_energy_meV": {"HSE06": 52, "DD-r²SCAN": 54, "HISS": 57, "r²SCAN": 49}, "Huang_Rhys_factor": {"HSE06": 15.0, "DD-r²SCAN": 16.0, "HISS": 16.0, "r²SCAN": 14.0}}, {"charge": -2, "net_spin_μB": 2, "structure_in_HSE06": "One Nb lies on a 7-fold site of Hf, with 7 O at 2.08 to 2.26 Å. One Y lies on a 7-fold site of Hf, with 7 O at 2.15 to 2.37 Å. Those two atoms are 3.31 Å apart.", "relaxation_energy_eV": {"HSE06": 0.86, "DD-r²SCAN": 0.92, "HISS": 0.97, "r²SCAN": 0.74}, "phonon_energy_meV": {"HSE06": 50, "DD-r²SCAN": 52, "HISS": 55, "r²SCAN": 46}, "Huang_Rhys_factor": {"HSE06": 15.0, "DD-r²SCAN": 16.0, "HISS": 16.0, "r²SCAN": 13.0}}], "electron_capture": {"reaction": "Nb_Hf–Y_Hf(-1) + e⁻ → Nb_Hf–Y_Hf(-2)", "centre": "repulsive", "energy_released_eV": {"HSE06": 0.94, "DD-r²SCAN": 1.45, "HISS": 1.26, "r²SCAN": 0.59}, "barrier_on_the_curves_eV": {"HSE06": 0.0, "DD-r²SCAN": 0.08, "HISS": 0.02, "r²SCAN": 0.01}, "Marcus's_barrier_eV": {"HSE06": 0.0, "DD-r²SCAN": 0.07, "HISS": 0.02, "r²SCAN": 0.01}, "emitted_light_eV": {"HSE06": 0.08, "DD-r²SCAN": 0.53, "HISS": 0.29}, "absorbed_light_that_frees_the_carrier_eV": {"HSE06": 1.85, "DD-r²SCAN": 2.4, "HISS": 2.26, "r²SCAN": 1.4}, "direct_multiphonon_cross_section_at_300_K_cm²": {"HSE06": 2.2e-17, "DD-r²SCAN": 3.9e-18, "HISS": 1.3e-17, "r²SCAN": 1.6e-17}, "its_range_among_the_hybrids_in_decades": 0.8, "in_HSE06": {"coupling_eV_per_u½Å": 0.021, "coupling_taken_at": "Nb_Hf–Y_Hf(-2)", "Sommerfeld_factor_at_300_K": 0.009, "coefficient_at_300_K_cm³_per_s": 2e-10, "cross_section_cm²": {"150 K": 5.7e-18, "450 K": 3.6e-17}, "its_activation_energy_near_300_K_eV": 0.04}}, "hole_capture": {"reaction": "Nb_Hf–Y_Hf(-2) + h⁺ → Nb_Hf–Y_Hf(-1)", "centre": "attractive", "energy_released_eV": {"HSE06": 4.78, "DD-r²SCAN": 5.13, "HISS": 5.31, "r²SCAN": 4.0}, "barrier_rests_on_an_extended_curve_in": "HSE06, DD-r²SCAN, HISS and r²SCAN", "barrier_on_the_curves_eV": {"HSE06": "over 2.5", "DD-r²SCAN": "over 2.5", "HISS": "over 2.5", "r²SCAN": "over 2.5"}, "Marcus's_barrier_eV": {"HSE06": "over 2.5", "DD-r²SCAN": "over 2.5", "HISS": "over 2.5", "r²SCAN": "over 2.5"}, "emitted_light_eV": {"HSE06": 3.87, "DD-r²SCAN": 4.18, "HISS": 4.32, "r²SCAN": 3.18}, "its_width_at_0_K_eV": {"HSE06": 0.55, "DD-r²SCAN": 0.57, "HISS": 0.59, "r²SCAN": 0.52}, "absorbed_light_that_frees_the_carrier_eV": {"HSE06": 5.64, "DD-r²SCAN": 6.05, "HISS": 6.29}, "doubts_on_the_cross_section": "In HSE06 the capture releases over three times its relaxation energy, where one vibration gives far too little, and other routes usually take over. An attractive centre often captures much faster through its hydrogen-like states.", "direct_multiphonon_cross_section_at_300_K_cm²": {"HSE06": "under 1e-24", "DD-r²SCAN": "under 1e-24", "HISS": "under 1e-24", "r²SCAN": "under 1e-24"}, "in_HSE06": {"coupling_eV_per_u½Å": 0.024, "coupling_taken_at": "Nb_Hf–Y_Hf(-1)", "Sommerfeld_factor_at_300_K": 30.0}}, "agreement_between_methods": {"the_level_lies": {"in the gap's upper half": "HSE06, DD-r²SCAN, HISS and r²SCAN"}, "the_lower_barrier_on_the_curves_is": {"the electron's": "HSE06, DD-r²SCAN, HISS and r²SCAN"}, "the_electron's_capture_is": {"inverted": "HSE06, DD-r²SCAN and HISS", "not inverted": "r²SCAN"}, "the_hole's_capture_is": {"inverted": "HSE06, DD-r²SCAN, HISS and r²SCAN"}, "range_of_λ_among_the_hybrids_as_percent_of_its_mean": 11}, "atoms_in_HSE06": {"orbital_that_takes_the_carrier": "By Löwdin's projections at x = 0.5 and one k-point, which can make like atoms differ, it has 73% on Nb1 (mostly d), and 2% on the half of the atoms that is furthest from the defect.", "bonds_and_near_distances_that_change_most_Å_from_-1_to_-2": ["O3–Nb1 2.019 → 2.135", "O1–Nb1 1.997 → 2.076", "Hf1–O3 2.072 → 2.000", "O2–Nb1 2.017 → 2.086", "O5–Nb1 2.166 → 2.226", "Hf2–O5 2.228 → 2.168"], "columns": "atom | place at x = 0, in Å from the defect's middle | move to x = 1, in Å | moments at x = 0 and 1, in μB | Bader charges likewise", "nearest_atoms": ["Nb1 | 1.23 -0.21 1.08 | 0.06 0.02 -0.01 | 0.76 1.47 | 2.56 2.13", "Y1 | -1.23 0.21 -1.08 | 0.01 -0.01 0.02 | 0.01 0.01 | 2.26 2.25", "O1 | 0.65 -0.83 -0.73 | -0.05 -0.07 -0.03 | 0.01 0.03 | -1.33 -1.35", "O2 | -0.43 0.92 0.92 | -0.03 0.02 -0.01 | 0.03 0.03 | -1.33 -1.34", "O3 | 0.05 -1.68 1.82 | -0.03 -0.06 0.01 | 0.02 0.05 | -1.33 -1.34", "O4 | -0.04 1.85 -1.84 | 0.01 -0.01 -0.01 | 0.00 0.00 | -1.37 -1.37", "O5 | 1.86 1.28 2.51 | 0.03 0.06 0.06 | 0.02 0.04 | -1.39 -1.40", "O6 | 2.88 -1.31 0.11 | 0.07 -0.03 -0.05 | 0.02 0.04 | -1.39 -1.40", "O7 | 2.34 -1.22 2.71 | 0.06 -0.03 0.03 | 0.01 0.04 | -1.39 -1.41", "O8 | -1.95 -1.30 -2.57 | 0.00 -0.01 0.00 | 0.00 0.00 | -1.42 -1.42", "O9 | 2.32 1.37 -0.11 | 0.03 0.04 -0.01 | 0.01 0.03 | -1.40 -1.40", "O10 | -2.87 1.41 -0.04 | -0.02 0.00 0.00 | 0.00 0.00 | -1.42 -1.42", "O11 | -2.39 -1.37 0.15 | -0.01 -0.01 0.00 | 0.00 0.00 | -1.41 -1.41", "O12 | -2.42 1.33 -2.78 | 0.00 0.00 0.00 | 0.00 0.00 | -1.42 -1.42", "Hf1 | -1.68 -2.78 1.53 | 0.02 0.01 0.01 | 0.01 0.02 | 2.76 2.75", "Hf2 | 0.79 2.83 3.70 | 0.01 -0.01 0.00 | 0.00 0.01 | 2.77 2.77"]}, "curves_in_HSE06": {"columns": "x | Q in u½Å | the cell's energy in eV above its own minimum, of Nb_Hf–Y_Hf(-1) | of Nb_Hf–Y_Hf(-2). Brackets mark a point that the curve leaves out, as one charge's electrons are changing their state there or before it, and a dash one that wasn't obtained.", "points": ["-1.96 | -2.76 | 2.583 | –", "-1.44 | -2.04 | 1.404 | –", "-0.95 | -1.35 | 0.606 | (1.838)", "-0.47 | -0.66 | 0.144 | 1.215", "0.00 | 0.00 | 0.000 | 0.579", "0.25 | 0.35 | 0.040 | 0.328", "0.50 | 0.70 | 0.158 | 0.146", "0.75 | 1.06 | 0.352 | 0.037", "1.00 | 1.41 | 0.620 | 0.000", "1.49 | 2.10 | 1.350 | 0.140", "2.01 | 2.84 | 2.419 | 0.598", "2.55 | 3.60 | (3.789) | 1.397", "3.13 | 4.41 | – | 2.596"]}, "host_crystal": {"primitive_cell_Å": ["5.1136 0.0000 -0.0068", "0.0000 5.1816 0.0000", "-0.8647 0.0000 5.2237"], "supercell_matrix": [[-1, 2, -1], [1, 2, 1], [2, -1, -1]], "nearest_image_Å": 12.4, "means_over_directions_in_r²SCAN": {"optical_permittivity": 4.55, "static_permittivity": 17.6, "mean_longitudinal_optical_phonon_meV": 83}, "masses_of_one_band_and_valley_in_HSE06": {"electron": {"density_of_states": 1.6, "harmonic_mean": 1.3}, "hole": {"density_of_states": 3.1, "harmonic_mean": 2.7}}}, "notes_on_the_results": {"notes_with_values_in_HSE06_unless_they_name_another_method": ["In the search for starts this pair at -2 lay above its separated parts at every Fermi level, so there it isn't bound, and would last only while they can't move."]}, "run_times": ["HSE06 relaxation and search for lower electronic states in our DFT code, 3 runs (144 atoms): 45 to 59 s each on one H100.", "HSE06 in our DFT code: both charges' relaxations, the points of both curves, and the searches for lower electronic states (144 atoms): 354 s on one H100.", "HSE06 relaxation of the perfect supercell, and band edges in the primitive cell, in our DFT code (144 atoms): 19 s on one H200.", "HSE06 electron–phonon couplings with the band edges in our DFT code (144 atoms): 234 s on one H100.", "DD-r²SCAN in our DFT code: both charges' relaxations, the points of both curves, and the searches for lower electronic states (144 atoms): 426 s on one H100.", "DD-r²SCAN relaxation of the perfect supercell, and band edges in the primitive cell, in our DFT code (144 atoms): 17 s on one H200.", "HISS in our DFT code: both charges' relaxations, the points of both curves, and the searches for lower electronic states (144 atoms): 535 s on one H100.", "HISS relaxation of the perfect supercell, and band edges in the primitive cell, in our DFT code (144 atoms): 49 s on one H200.", "r²SCAN in our DFT code: both charges' relaxations, the points of both curves, and the searches for lower electronic states (144 atoms): 1,497 s on 32 vCPUs (Intel Xeon 6975P-C).", "r²SCAN relaxation of the perfect supercell, and band edges in the primitive cell, in our DFT code (144 atoms): 20 s on 32 vCPUs (AMD EPYC)."]}